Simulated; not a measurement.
{"formula": "InRuO4", "space_group": "P2/c", "property": "electronic permittivity and Born charges", "method": {"name": "HSE06 perturbation theory, with the ions held, on the structure from r²SCAN, in its magnetic order", "program": "dft", "known_error": "In our tests of HSE06 on 15 magnetic insulators, beside four in which it gave no value or didn't finish, the electronic permittivity was typically 6% from the measured one, and no crystal's mean error was much over 10%, except in two compounds of Eu, whose values were 20 and 51% too high, but no tested crystal had a moment on a 4d or 5d metal."}, "notes": ["The indices and the reflectance, at normal incidence, hold well below the gap and above the vibrations, and the polarisability is by Clausius and Mossotti's relation. A single permittivity is a mean over directions, and the single index and the reflectance follow from the mean electronic permittivity. The principal indices are listed lowest first, and the birefringence is their spread.", "Tensors have x along a and y in the plane of a and b, and a Born tensor is that of the atom at its site's listed position, with a row for each direction of the field. An element's sites are numbered in the structure's order.", "The structure's stability wasn't tested in HSE06.", "The remaining notes are on the crystal's structure and ground state.", "r²SCAN can choose the wrong magnetic order, or give one to a crystal that really has none."], "caution": "Some of these results are doubtful; see the notes after them.", "structure": {"cell": {"a": 4.688, "b": 5.74, "c": 5.197, "beta": 92.83}, "sites": [["In", "2e", 0, 0.1725, 0.25], ["Ru", "2f", 0.5, 0.6535, 0.25], ["O", "4g", 0.2465, 0.1241, 0.6017], ["O", "4g", 0.2838, 0.3986, 0.0581]], "relaxed_in": "r²SCAN", "starting_structure": "a calculated one from the Open Quantum Materials Database"}, "values": {"electronic_permittivity": 6.63, "refractive_index": 2.58, "principal_refractive_indices": [2.449, 2.558, 2.713], "birefringence": 0.263, "reflectance_below_the_gap": 0.194, "electronic_polarisability_Å3_per_formula_unit": 10.9, "electronic_permittivity_tensor": [[6.13, 0, 0.4], [0, 6.54, 0], [0.4, 0, 7.23]], "born_charges_e": [{"site": "In", "mean": 4.41, "tensor": [[5.07, 0, 0.15], [0, 4.27, 0], [0.24, 0, 3.87]]}, {"site": "Ru", "mean": 5.84, "tensor": [[4.52, 0, 0.44], [0, 5.8, 0], [0.39, 0, 7.2]]}, {"site": "O1", "mean": -2.59, "tensor": [[-2.7, -1.46, -1.03], [-1.67, -2.99, -0.92], [-1.06, -0.63, -2.09]]}, {"site": "O2", "mean": -2.53, "tensor": [[-2.09, -0.53, 0.74], [-0.45, -2.04, -0.81], [0.74, -0.94, -3.45]]}]}, "ground_state": {"method": "r²SCAN", "program": "dft", "energy_above_hull_meV_per_atom": 0, "magnetic_order": "antiferromagnetic"}, "notes_on_the_results": {"notes": ["Where the gap without exact exchange is narrow or closed, as it is here, HSE06's electronic permittivity can be far off.", "The remaining notes are on the crystal's structure and ground state.", "Without a U, the gap in r²SCAN of a compound with moments on an open d shell can be several times too narrow.", "The ground state leaves out spin–orbit coupling, which is strong on Ru, and can change or remove the moments, and with them the order and any gap."]}, "run_times": {"this_property": ["HSE06 single point (12 atoms, 60 k-points, spin-polarised): 68 s on 16 vCPUs (Intel Xeon).", "HSE06 DFPT permittivity and Born charges with their ground state (12 atoms, 60 k-points, further k-points of its own for the field's response, spin-polarised): 3.0 min on 32 vCPUs (AMD EPYC).", "Together these used 1.9 vCPU-hours."]}}